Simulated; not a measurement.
{"formula": "Sc3HfAl8", "space_group": "R3m", "property": "plasma frequency and Fermi velocity", "method": {"name": "r²SCAN", "program": "The DFT code and BoltzTraP2 26.3.1", "known_error": "In our tests on 28 metals, its plasma frequencies missed the measured ones by 13% in the median and were mostly too high, most of all in the magnets Fe and FeSn, at 1.7 and 2.6 times the measured."}, "notes": ["BoltzTraP2 interpolated the bands from 1794 irreducible k-points. The sums over the Fermi surface are at 300 K, without spin–orbit coupling. The plasma frequency is Drude's, unscreened. All electrons are taken to have one mean free path λ, which isn't calculated. Correlations that make electrons heavier are left out."], "structure": {"cell": {"a": 5.316, "c": 26.062}, "sites": [["Sc", "3a", 0, 0, 0], ["Sc", "3a", 0, 0, 0.125], ["Sc", "3a", 0, 0, 0.5007], ["Hf", "3a", 0, 0, 0.6252], ["Al", "3a", 0, 0, 0.3127], ["Al", "3a", 0, 0, 0.8127], ["Al", "9b", 0.1671, 0.8329, 0.3953], ["Al", "9b", 0.1665, 0.8335, 0.8969]], "relaxed_in": "r²SCAN", "starting_structure": "a calculated one from the Alexandria database"}, "values": {"plasma_frequency_eV": 3.27, "rms_fermi_velocity_1e5_m_per_s": 4.38, "resistivity_times_mean_free_path_1e-16_ohm_m2": 21.1, "lowest_plasma_frequency_eV": 2.82, "highest_plasma_frequency_eV": 3.48, "resistivity_times_mean_free_path_along_best_axis_1e-16_ohm_m2": 18.9, "resistivity_times_mean_free_path_along_worst_axis_1e-16_ohm_m2": 27.2}, "ground_state": {"method": "r²SCAN", "program": "dft", "energy_above_hull_meV_per_atom": 2, "magnetic_order": "none"}, "notes_on_the_results": {"notes": ["The plasma frequency is 3.48 eV in the ab plane and 2.82 along c, with a root mean square of 3.27. On their own k-mesh, these sums have 0.38 states per eV and atom at the Fermi level.", "The resistivity times λ is 18.9 × 10⁻¹⁶ Ω m² in the ab plane and 27.2 along c, with a harmonic mean of 21.1."]}, "run_times": {"this_property": ["r²SCAN single point with band energies (12 atoms, 256 k-points, bands at 48 k-points): 23 s on 4 vCPUs (AMD EPYC).", "r²SCAN single point with band energies, 8 runs (12 atoms, 256 k-points): from 13 s (bands at 132 k-points) to 56 s (bands at 1,794 k-points) on 16 vCPUs (AMD EPYC), summing to 3.0 min.", "BoltzTraP2, band interpolation and Boltzmann transport, 5 runs (12 atoms, 7 bands): from 4 s (48 irreducible k-points) to 23 s (1,794 irreducible k-points) on 4 vCPUs (AMD EPYC), summing to 41 s.", "Together these used 53 vCPU-minutes."]}}